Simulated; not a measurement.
{"title": "On MgCl₂(10-14), one Mg atom takes 2 CF₃COO in exchange for the surface's halide", "sort": "ligand exchange", "process": "A model of a step in thermal atomic layer etching. Materials and reagents are varied systematically, so this pair needn't be a known or workable etch.", "surface": "MgCl₂(10-14). The reacting atom is one of the top Mg atoms, chosen for its low coordination. It starts with 5 Cl as neighbours, of which no Cl is terminal.", "notation": "Each energy is that of its equation's right side less the left, so it's negative where energy is released. What isn't in square brackets is a gas.", "series": [{"series": "On chlorides, heavier halides and chlorinated surfaces, a metal atom takes 2 CF₃COO in exchange for the surface's halide", "what_changes": "the surface", "here": "MgCl₂(10-14)"}, {"series": "On the (10-14) face of a dichloride of the CdCl₂ type, a metal atom takes 2 CF₃COO in exchange for the surface's halide", "what_changes": "the compound", "here": "MgCl₂"}, {"series": "On MgCl₂(10-14), one Mg atom takes 2 of an anionic ligand in exchange for the surface's halide", "what_changes": "the ligand", "here": "CF₃COO"}, {"series": "On MgCl₂(10-14), one Mg atom takes one CF₃COO after another", "what_changes": "their number", "here": 2}, {"series": "On chlorides, heavier halides and chlorinated surfaces, a metal atom takes as many CF₃COO as its valence", "what_changes": "the surface", "here": "MgCl₂(10-14)"}], "method": {"slab": "The slab was cut from the crystal, at r²SCAN+rVV10's lattice, as a stoichiometric and nonpolar one whose ending the learned potential PET-MAD chose. Both its sides were relaxed in r²SCAN+rVV10 before its lowest atoms were held. For this record DFT relaxed all but the 18 held atoms of the slab's 72 (Mg₂₄Cl₄₈), in a periodic cell of 13.03 by 13.03 Å at 113° (1.56 nm²) that is 27.5 Å high.", "dft": "Plane-wave PAW DFT in our DFT code, with a cutoff of 570 eV (around which the plane waves fade out), the Γ point alone, Gaussian smearing of 0.02 eV and a dipole correction. Each gas is one molecule in a box, at the same cutoff. Structures were converged on r²SCAN+rVV10's own forces, to 0.03 eV/Å unless a doubt says otherwise, by our optimiser, in which a learned potential only chooses the next point. Each energy is then a single point with a search for lower electronic states, magnetic ones included. The values in HSE06-D3(BJ), rev-vdW-DF2, RPBE and ωB97M-V are such single points on r²SCAN+rVV10's structures, and not those methods' own minima or saddles. RPBE has no dispersion term, so can put a state that dispersion binds, as it does a large adsorbed molecule, far too high.", "search": "Each changed surface was searched with the potential PET-MAD-S 1.6, learned from r²SCAN without spin, with D3(BJ) added, in 144 to 480 relaxations from random starts, short hot dynamics, ligands placed anew and hops of anions. Only forms in which every ligand is whole and bonded to the reacting atom, and no other metal atom has moved by over 1.6 Å, were counted. Those counts include a deeper search, from new starts and with more moves of anions, for the surface with 2 CF₃COO on its Mg atom and 2 Cl fewer and the surface without its Mg atom and 2 Cl. The vacancy was also searched without the limit on moves, which gained 0.1 eV at most. Molecules' shapes and spins were searched with the learned potential OrbMol-v2. DFT relaxed the lowest one or few of each, and its own lowest is given. A lower form may exist.", "crystal": "The bulk crystal is MgCl₂ in the space group R-3m, relaxed in r²SCAN+rVV10, with a 7×7×7 mesh of k-points."}, "known_errors": ["This sort missed our check against the temperatures at which chlorosilanes and TiCl₄ begin to etch fluoride powders, which tests only an order. Over 17 cases, the energy of an atom's whole removal from one flat face in r²SCAN+rVV10 put 28 of 38 like pairs (74%) in the measured order, where the mark was 75% and chance gives 50%. Those cases rest on seven slabs, and no other ligand or sort of surface was tested.", "A search with twice the effort and another seed led DFT to a form of one of the changed surfaces over 0.1 eV lower in 11 of 46 repeated cases (by up to 1.33 eV). Those repeats were made without any deeper search. On halides, slabs with 1.5 to 2.1 times the atoms changed 12 cases' energies by 0.076 eV on average (2.1% of their mean size), and by at most 0.22. VASP, on the same structures and where it found the same total moments, changed 26 cases' energies by 0.035 eV on average (1.3% of their mean size), and by at most 0.18. A finer k-mesh changed 24 cases' energies by 0.007 eV on average (0.2% of their mean size), and by at most 0.08.", "With two or more ligands on the atom, one search alone can miss a far lower form. ", "Molecules and crystals passed our check of the changes between like cases, against measured or tabulated enthalpies, which include the vibrations that these energies lack. r²SCAN+rVV10's mean errors, with their shares of the enthalpies' mean size, were 0.17 eV (5%) for 19 sublimations of halides, 0.10 eV (9%) for 13 gaseous dimers and adducts, 0.31 eV (33%) for 9 gas reactions that each exchange two to four F for Cl (half of it from InF₃ alone) and 0.33 eV (35%) for 4 reactions that form gaseous acetylacetonates. In the first two groups its values mostly lie above the enthalpies. On r²SCAN+rVV10's structures the four shares were 4, 8, 50 and 52% in HSE06-D3(BJ); 11, 10, 39 and 46% in rev-vdW-DF2; 43, 42, 41 and 53% in RPBE; 4, 5, 35 and 24% in ωB97M-V.", "Energies are electronic ones, extrapolated to no smearing, with no zero-point, thermal or entropy terms and no spin–orbit coupling. They hold for this slab and coverage, and the slab's size wasn't varied for this case.", "These are differences between minima. No barrier was calculated, nor any decomposition of the ligands, and each gas is the one written molecule, though some would condense or form larger ones."], "values": [{"quantity": "energy to take up the last ligand from its acid", "definition": "[the surface with 1 CF₃COO on its Mg atom and 1 Cl fewer] + CF₃COOH → [the surface with 2 CF₃COO on its Mg atom and 2 Cl fewer] + HCl", "eV": {"r²SCAN+rVV10": -0.18, "HSE06-D3(BJ)": -0.07, "rev-vdW-DF2": -0.11, "RPBE": 0.28, "ωB97M-V": -0.15}, "agreement": "The 4 methods with dispersion agree on the sign, and span 0.11 eV, or 61% of r²SCAN+rVV10's value. RPBE, without dispersion, has the opposite sign to r²SCAN+rVV10."}, {"quantity": "energy for the atom to leave with its ligands", "definition": "[the surface with 2 CF₃COO on its Mg atom and 2 Cl fewer] → [the surface without its Mg atom and 2 Cl] + Mg(CF₃COO)₂", "eV": {"r²SCAN+rVV10": 3.27, "HSE06-D3(BJ)": 3.13, "rev-vdW-DF2": 2.78, "RPBE": 0.92, "ωB97M-V": 3.27}, "agreement": "The 4 methods with dispersion agree on the sign, and span 0.49 eV, or 15% of r²SCAN+rVV10's value. RPBE, without dispersion, has the same sign as r²SCAN+rVV10."}, {"quantity": "energy for the atom to leave as its plain halide", "definition": "[the starting surface] → [the surface without its Mg atom and 2 Cl] + MgCl₂", "eV": {"r²SCAN+rVV10": 3.39, "HSE06-D3(BJ)": 3.48, "rev-vdW-DF2": 3.07, "RPBE": 1.98, "ωB97M-V": 3.39}, "agreement": "The 4 methods with dispersion agree on the sign, and span 0.41 eV, or 12% of r²SCAN+rVV10's value. RPBE, without dispersion, has the same sign as r²SCAN+rVV10."}, {"quantity": "energy of the whole removal from this site", "definition": "[the starting surface] + 2 CF₃COOH → [the surface without its Mg atom and 2 Cl] + Mg(CF₃COO)₂ + 2 HCl", "eV": {"r²SCAN+rVV10": 2.86, "HSE06-D3(BJ)": 3.05, "rev-vdW-DF2": 2.56, "RPBE": 1.64, "ωB97M-V": 2.92}, "agreement": "The 4 methods with dispersion agree on the sign, and span 0.49 eV, or 17% of r²SCAN+rVV10's value. RPBE, without dispersion, has the same sign as r²SCAN+rVV10."}, {"quantity": "energy of the whole removal from the bulk crystal", "definition": "[one Mg atom's share of the bulk crystal] + 2 CF₃COOH → Mg(CF₃COO)₂ + 2 HCl", "eV": {"r²SCAN+rVV10": 2.18, "HSE06-D3(BJ)": 2.36, "rev-vdW-DF2": 1.91, "RPBE": 1.19, "ωB97M-V": 2.23}, "agreement": "The 4 methods with dispersion agree on the sign, and span 0.45 eV, or 21% of r²SCAN+rVV10's value. RPBE, without dispersion, has the same sign as r²SCAN+rVV10."}], "states": {"about": "All of these are r²SCAN+rVV10's, unless a key names another method. An atom's number is its place in the cell, and a bonded neighbour is any atom within about 1.3 times the sum of the covalent radii. A slab's gap and edges are those of the whole thin slab at its k-points, surface states and underside included, so they aren't the material's own. Where a molecule has no bound empty level, its LUMO is a state of its box. The dipole is the whole cell's, and is positive where its positive end is on top. Numbers differ from state to state. Positions are those of the reacting atom, its ligands and their bonded neighbours, or of the atoms around a vacancy, with the vacuum along +z.", "each": [{"state": "the starting surface", "formula": "Mg₂₄Cl₄₈", "bonded_neighbours_Å": {"Mg24": "Cl66 2.39, Cl61 2.39, Cl48 2.44, Cl58 2.56, Cl59 2.56"}, "bonds_that_tie_it_to_the_surface_Å": {"Mg24": [2.39, 2.39, 2.44, 2.56, 2.56]}, "bader_charges_e": {"Mg24": 1.74}, "gap_eV": {"r²SCAN+rVV10": 6.11, "HSE06-D3(BJ)": 6.69}, "band_edges_from_the_vacuum_eV": {"r²SCAN+rVV10": {"highest_filled": -7.84, "lowest_empty": -1.73}, "HSE06-D3(BJ)": {"highest_filled": -8.43, "lowest_empty": -1.74}}, "dipole_e_Å": 0.01, "positions_Å": "Mg24 9.83 1.74 13.87; Cl48 9.98 1.96 11.45; Cl58 9.31 4.24 13.98; Cl59 12.34 2.24 13.98; Cl61 10.53 -0.49 14.39; Cl66 7.51 1.51 14.39"}, {"state": "the surface with 1 CF₃COO on its Mg atom and 1 Cl fewer", "formula": "Mg₂₄C₂O₂Cl₄₇F₃", "other_starts_relaxed_by_dft_lie_higher_by_eV": [0.0, 0.1, 0.14], "bonded_neighbours_Å": {"Mg24": "O78 2.23, F75 2.35, Cl65 2.37, Cl60 2.41, Cl48 2.45, Cl58 2.54"}, "bonds_that_tie_it_to_the_surface_Å": {"Mg24": [2.37, 2.41, 2.45, 2.54]}, "ligands'_bonds_to_metal_atoms_Å": ["CF₃COO: O72–Mg15 2.03, F75–Mg24 2.35, O78–Mg20 2.11, O78–Mg24 2.23"], "rise_from_its_starting_place_Å": 0.05, "bader_charges_e": {"Mg24": 1.75, "O72": -1.29, "O78": -1.38, "sum over the ligands": -0.95}, "gap_eV": {"r²SCAN+rVV10": 4.78, "HSE06-D3(BJ)": 5.87}, "dipole_e_Å": 0.03}, {"state": "the surface with 2 CF₃COO on its Mg atom and 2 Cl fewer", "formula": "Mg₂₄C₄O₄Cl₄₆F₆", "other_starts_relaxed_by_dft_lie_higher_by_eV": [0.0, 0.0, 0.0], "bonded_neighbours_Å": {"Mg24": "O78 1.94, O77 2.25, F74 2.31, Cl64 2.37, Cl48 2.45, Cl58 2.46"}, "bonds_that_tie_it_to_the_surface_Å": {"Mg24": [2.37, 2.45, 2.46]}, "ligands'_bonds_to_metal_atoms_Å": ["CF₃COO: O71–Mg15 2.02, F74–Mg24 2.31, O77–Mg20 2.08, O77–Mg24 2.25", "CF₃COO: O78–Mg24 1.94, O84–Mg15 2.00"], "rise_from_its_starting_place_Å": 0.07, "bader_charges_e": {"Mg24": 1.76, "O71": -1.3, "O77": -1.37, "O78": -1.35, "O84": -1.3, "sum over the ligands": -1.84}, "gap_eV": {"r²SCAN+rVV10": 4.94, "HSE06-D3(BJ)": 6.03}, "band_edges_from_the_vacuum_eV": {"r²SCAN+rVV10": {"highest_filled": -7.93, "lowest_empty": -3.0}, "HSE06-D3(BJ)": {"highest_filled": -8.53, "lowest_empty": -2.51}}, "dipole_e_Å": -0.08, "positions_Å": "Mg15 13.33 -0.50 14.32; Mg20 12.38 2.43 11.69; Mg24 9.70 2.10 13.94; Cl48 9.91 2.02 11.51; Cl58 9.19 4.51 13.89; Cl64 7.42 1.70 14.44; O71 13.22 1.39 15.01; C72 12.41 2.29 14.80; C73 11.82 3.04 16.02; F74 10.47 2.70 16.03; F75 12.33 2.64 17.17; F76 11.89 4.35 15.92; O77 11.88 2.62 13.70; O78 10.36 0.35 14.44; C79 10.65 -0.52 15.30; C80 9.53 -0.95 16.27; F81 9.40 0.02 17.21; F82 8.36 -1.09 15.65; F83 9.82 -2.09 16.89; O84 11.77 -1.02 15.46"}, {"state": "CF₃COOH", "formula": "C₂HO₂F₃", "bonded_neighbours_Å": {"H1": "O2 0.97"}, "bader_charges_e": {"H1": 0.61, "O8": -1.18}}, {"state": "HCl", "formula": "HCl", "bonded_neighbours_Å": {"H1": "Cl2 1.28"}, "bader_charges_e": {"H1": 0.29, "Cl2": -0.29}}, {"state": "the surface without its Mg atom and 2 Cl", "formula": "Mg₂₃Cl₄₆", "bonded_neighbours_Å": {"Cl46": "Mg20 2.39, Mg17 2.39", "Cl63": "Mg23 2.30, Mg17 2.50", "Cl57": "Mg15 2.29, Mg20 2.50", "Mg17": "Cl46 2.39, Cl63 2.50, Cl49 2.51, Cl56 2.58, Cl44 2.59, Cl32 2.61", "Mg23": "Cl63 2.30, Cl62 2.34, Cl56 2.39, Cl54 2.40", "Mg15": "Cl57 2.29, Cl59 2.34, Cl47 2.39, Cl58 2.40", "Cl56": "Mg23 2.39, Mg14 2.50, Mg17 2.58", "Mg14": "Cl44 2.46, Cl31 2.47, Cl40 2.47, Cl56 2.50, Cl41 2.53, Cl54 2.54"}, "gap_eV": {"r²SCAN+rVV10": 5.61, "HSE06-D3(BJ)": 6.21}, "dipole_e_Å": 0.23, "positions_Å": "Mg14 6.40 6.47 11.41; Mg15 13.34 -0.01 13.90; Mg17 9.42 4.27 11.63; Mg23 6.79 4.21 13.86; Cl46 9.98 1.95 11.47; Cl56 6.86 4.01 11.48; Cl57 12.39 2.07 14.11; Cl63 9.07 4.16 14.10"}, {"state": "Mg(CF₃COO)₂", "formula": "MgC₄O₄F₆", "bonded_neighbours_Å": {"Mg1": "O15 2.01, O8 2.01, O2 2.01, O9 2.02, C3 2.29, C10 2.29"}, "bader_charges_e": {"Mg1": 1.76, "O2": -1.29, "O8": -1.29, "O9": -1.29, "O15": -1.29}, "homo_lumo_gap_eV": {"r²SCAN+rVV10": 6.13, "HSE06-D3(BJ)": 7.59}, "positions_Å": "Mg1 9.72 9.62 8.80; O2 10.92 11.21 9.06; C3 11.16 11.11 7.82; C4 12.09 12.13 7.14; F5 11.35 12.99 6.43; F6 12.80 12.82 8.03; F7 12.93 11.51 6.31; O8 10.63 10.22 7.11; O9 7.80 9.23 9.30; C10 8.26 8.16 9.78; C11 7.31 7.14 10.44; F12 7.72 6.88 11.69; F13 6.06 7.60 10.49; F14 7.32 6.00 9.74; O15 9.49 7.86 9.74"}, {"state": "MgCl₂", "formula": "MgCl₂", "bonded_neighbours_Å": {"Mg1": "Cl3 2.17, Cl2 2.17"}, "bader_charges_e": {"Mg1": 1.7, "Cl3": -0.85}}]}, "run_times": ["r²SCAN+rVV10 relaxation in our DFT code, with the learned potential PET-MAD choosing the steps, 11 runs (69 to 84 atoms): 32 to 128 s each on 16 vCPUs (AMD EPYC, Intel Xeon).", "r²SCAN+rVV10 single point in our DFT code, with a search for lower electronic states, 11 runs (69 to 84 atoms): 41 to 211 s each on 16 vCPUs (AMD EPYC, AMD EPYC 9755, Intel Xeon, Intel Xeon Platinum 8259CL).", "search for low forms with the learned potential PET-MAD and D3(BJ), 7 runs (69 to 84 atoms): 631 to 2,200 s each on 16 vCPUs (AMD EPYC, Intel Xeon).", "search for low forms with the learned potential PET-MAD and D3(BJ) (72 atoms): 711 s on 32 vCPUs (AMD EPYC).", "rev-vdW-DF2 single point in our DFT code, with a search for lower electronic states, 5 runs (69 to 84 atoms): 30 to 94 s each on 16 vCPUs (AMD EPYC, Intel Xeon).", "RPBE single point in our DFT code, with a search for lower electronic states, 5 runs (69 to 84 atoms): 20 to 107 s each on 16 vCPUs (AMD EPYC, Intel Xeon, Intel Xeon Platinum 8259CL).", "HSE06-D3(BJ) single point in our DFT code, with a search for lower electronic states, 3 runs (69 to 72 atoms): 12 to 16 s each on one H200.", "ωB97M-V single point in our DFT code, with a search for lower electronic states, 3 runs (69 to 72 atoms): 26 to 29 s each on one H200.", "HSE06-D3(BJ) single point in our DFT code, with a search for lower electronic states, 2 runs (78 to 84 atoms): 16 to 17 s each on one H100.", "ωB97M-V single point in our DFT code, with a search for lower electronic states, 2 runs (78 to 84 atoms): 31 to 36 s each on one H100.", "search for a molecule's low forms with the learned potential OrbMol-v2, 4 runs (2 to 15 atoms): 8 to 44 s each on 8 vCPUs (AMD EPYC).", "r²SCAN+rVV10 relaxation of a molecule in our DFT code, with the learned potential OrbMol-v2 choosing the steps, 4 runs (2 to 15 atoms): 13 to 35 s each on 16 vCPUs (AMD EPYC).", "r²SCAN+rVV10 single point of a molecule in our DFT code, with a search for lower electronic states, 3 runs (2 to 8 atoms): 36 to 38 s each on 8 vCPUs (AMD EPYC).", "rev-vdW-DF2 single point of a molecule in our DFT code, with a search for lower electronic states, 3 runs (2 to 8 atoms): 21 to 27 s each on 8 vCPUs (AMD EPYC).", "RPBE single point of a molecule in our DFT code, with a search for lower electronic states, 3 runs (2 to 8 atoms): 9 to 14 s each on 8 vCPUs (AMD EPYC).", "HSE06-D3(BJ) single point of a molecule in our DFT code, with a search for lower electronic states (8 atoms): 15 s on one H200.", "ωB97M-V single point of a molecule in our DFT code, with a search for lower electronic states (8 atoms): 19 s on one H200.", "HSE06-D3(BJ) single point of a molecule in our DFT code, with a search for lower electronic states, 2 runs (2 to 3 atoms): 17 to 25 s each on 8 vCPUs (AMD EPYC).", "ωB97M-V single point of a molecule in our DFT code, with a search for lower electronic states, 2 runs (2 to 3 atoms): 52 to 60 s each on 8 vCPUs (AMD EPYC).", "r²SCAN+rVV10 single point of a molecule in our DFT code, with a search for lower electronic states (15 atoms): 38 s on 16 vCPUs (AMD EPYC).", "rev-vdW-DF2 single point of a molecule in our DFT code, with a search for lower electronic states (15 atoms): 45 s on 16 vCPUs (Intel Xeon).", "RPBE single point of a molecule in our DFT code, with a search for lower electronic states (15 atoms): 38 s on 16 vCPUs (Intel Xeon).", "HSE06-D3(BJ) single point of a molecule in our DFT code, with a search for lower electronic states (15 atoms): 140 s on 16 vCPUs (Intel Xeon).", "ωB97M-V single point of a molecule in our DFT code, with a search for lower electronic states (15 atoms): 238 s on 16 vCPUs (Intel Xeon).", "r²SCAN+rVV10 single point of the bulk crystal in our DFT code, with a search for lower electronic states (3 atoms): 4 s on 16 vCPUs (AMD EPYC).", "rev-vdW-DF2 single point of the bulk crystal in our DFT code, with a search for lower electronic states (3 atoms): 4 s on 16 vCPUs (AMD EPYC).", "RPBE single point of the bulk crystal in our DFT code, with a search for lower electronic states (3 atoms): 4 s on 16 vCPUs (AMD EPYC).", "HSE06-D3(BJ) single point of the bulk crystal in our DFT code, with a search for lower electronic states (3 atoms): 69 s on 16 vCPUs (AMD EPYC).", "ωB97M-V single point of the bulk crystal in our DFT code, with a search for lower electronic states (3 atoms): 16 s on one H200."]}